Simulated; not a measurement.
{"formula": "ZrCo2", "space_group": "Fd-3m", "property": "relaxed structure and ground state", "method": {"name": "r²SCAN+rVV10", "program": "dft", "in_general": "The crystal is relaxed with density functional theory in a plane-wave PAW code, using r²SCAN+rVV10, with spin. That is r²SCAN, a meta-GGA functional, with the nonlocal rVV10 term for dispersion forces. DFT starts from a learned potential's guess (PET-MAD or PET-OMat) where that lies near the starting structure, and from the starting structure too where the guess goes far. A few collinear magnetic orders are tried wherever a moment survives, and the relaxation keeps the starting symmetry unless such an order lowers it. All this is at 0 K, for perfectly ordered crystals, without zero-point energy, spin–orbit coupling or a Hubbard U.", "caveats": ["In our tests, without rVV10, r²SCAN made most magnetic metals' net moments too large, a few by over half. A weak moment can be several times too large, and even a large one may not be real.", "r²SCAN puts the magnetic metals Cr, Fe and Co too low in energy beside many of their compounds, so one that has been made can seem unstable, most of all where that element is among its competing phases. In our tests, the formation energies of CoSb, Co₂P, Zr₂Co, HfCo₂, FeGe, FeSi and Cr₃Si lay about 0.1 to 0.2 eV per atom above measured ones, but those of Pt's alloys with Cr or Fe (CrPt₃, FePt, FePt₃ and Fe₃Pt) lay about as far below."]}, "notes": ["r²SCAN puts the magnetic metals Cr, Fe and Co too low in energy beside many of their compounds, so one that has been made can seem unstable, most of all where that element is among its competing phases. In our tests, the formation energies of CoSb, Co₂P, Zr₂Co, HfCo₂, FeGe, FeSi and Cr₃Si lay about 0.1 to 0.2 eV per atom above measured ones, but those of Pt's alloys with Cr or Fe (CrPt₃, FePt, FePt₃ and Fe₃Pt) lay about as far below.", "In our tests, without rVV10, r²SCAN made most magnetic metals' net moments too large, a few by over half. A weak moment can be several times too large, and even a large one may not be real."], "structure": {"origin_choice": 2, "cell": {"a": 6.922}, "sites": [["Zr", "8a", 0.125, 0.125, 0.125], ["Co", "16d", 0.5, 0.5, 0.5]], "relaxed_in": "r²SCAN+rVV10", "starting_structure": "a measured one from the Crystallography Open Database", "before_relaxation": {"space_group": "Fd-3m", "origin_choice": 2, "cell": {"a": 6.933}, "sites": [["Zr", "8a", 0.125, 0.125, 0.125], ["Co", "16d", 0.5, 0.5, 0.5]]}}, "values": {"volume_Å3_per_atom": 13.82, "density_g_per_cm3": 8.37, "formation_energy_eV_per_atom": -0.218, "cohesive_energy_eV_per_atom": 5.54, "band_gap_eV": 0.0, "magnetic_order": "ferromagnetic", "net_spin_moment_μB_per_formula_unit": 2.02, "largest_atomic_spin_moment_μB": 1.37}, "measured": ["Measured at an unlisted temperature: a = 6.933 Å (Journal of Alloys and Compounds 356, 69, 2003; COD 1532069). The relaxed volume is 0.5% smaller."], "notes_on_the_results": {"notes": ["Relaxed ZrCo₂: space group Fd-3m, 6 atoms in the primitive cell, 13.82 Å³ per atom, 8.37 g/cm³", "Neighbours: Zr has 12 Co at 2.87 Å and 4 Zr at 3.00 Å. Co has 6 Co at 2.45 Å and 6 Zr at 2.87 Å [icosahedron].", "Formation energy: −0.218 eV per atom, from ω-Zr (space group P6/mmm, lower in r²SCAN+rVV10 than its usual form) and ferromagnetic fcc Co (space group Fm-3m, lower in r²SCAN+rVV10 than its usual form).", "Cohesive energy: 5.54 eV per atom, from free atoms. The elements' own are Zr 5.98, Co 4.99. The calculated values leave out spin–orbit coupling, which lowers the cohesive energy of this crystal by 0.10 eV per atom, to 5.44. That estimate has only the changes in the elements' own cohesive energies.", "Magnetism: ferromagnetic, with a net moment of 2.02 μB per formula unit (μ₀M = 0.566 T). The moments within atomic spheres, whose radii are about 0.4 of each atom's shortest bond and so grow with it, are Zr −0.33, Co 1.37 μB. The opposed moments on Zr are too small to count in the order's name, and over 0.5 μB they would make it ferrimagnetic.", "This is the lowest state found from seven collinear starts. On the structure relaxed from parallel spins, rougher runs with fewer k-points give the states these energies in meV per Co, by the share of Co–Co pairs that are opposed: parallel, 0; 1/4 at 2.45 Å and half at 4.24 Å, +52; 1/3 at 2.45 Å and 2/3 at 4.24 Å, +85; 2/3 at 2.45 Å and 1/3 at 4.24 Å, +109. With each relaxed and with the full k-points, the best other state lies 46 meV per Co higher. The list leaves out further states, from +110 up.", "Band gap (r²SCAN+rVV10): none, so it is a metal. The density of states at the Fermi level, averaged over about 0.1 eV, is 0.62 per eV per atom. Its spin polarisation is 35%, in favour of the majority spin."]}, "run_times": {"this_calculation": ["r²SCAN+rVV10 single point, 9 runs: from 3 s (6 atoms, 7×7×7 k-mesh, light settings) to 26 s (12 atoms, 216 k-points, spin-polarised, light settings) on 4 vCPUs, summing to 92 s.", "r²SCAN+rVV10 single point, 2 runs (12 atoms, spin-polarised): 10 s (256 k-points, light settings) and 12 s (500 k-points) on 16 vCPUs.", "r²SCAN+rVV10 relaxation (6 atoms, 8×8×8 k-mesh, spin-polarised, 5 steps): 9 s on 4 vCPUs (AMD EPYC).", "r²SCAN+rVV10 relaxation, 3 runs (spin-polarised): from 14 s (6 atoms, 432 k-points, 4 steps) to 21 s (12 atoms, 256 k-points, 7 steps) on 16 vCPUs, summing to 53 s.", "r²SCAN+rVV10 single point (6 atoms, 7×7×7 k-mesh, spin-polarised, light settings): 7 s on 4 vCPUs (AMD EPYC).", "r²SCAN+rVV10 single point with band energies (6 atoms, 10×10×10 k-mesh, bands at 108 k-points, spin-polarised): 6 s on 16 vCPUs (AMD EPYC).", "Together these used 29 vCPU-minutes."]}}